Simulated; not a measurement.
{"material": "amorphous Zr₅₈Al₃₇Ti₅ oxide", "nominal_atomic_percent": {"Al": 13.14, "O": 64.48, "Ti": 1.78, "Zr": 20.6}, "how_its_cells_were_made": "The learned potential PET-MAD-S 1.6 cooled 6 melts of about 100 atoms (starting temperature 3400 to 3900 K) at 74 to 87 K/ps, with its pressure corrected to DFT's, to 45% of their starting temperature, and then to 300 K in a few ps. VASP, in r²SCAN+rVV10 without spin, then relaxed each glass's atoms and volume at 0 K. Springs kept the hot anions from pairing. So fast a quench leaves more disorder than a real glass has, and the composition may really crystallise or unmix.", "cell": "Number 3 of 6. One cell's values scatter about the glass's.", "atoms_in_the_cell": {"Al": 14, "O": 65, "Ti": 1, "Zr": 21}, "structure": {"method": "A learned potential's quench, last relaxed in r²SCAN+rVV10 by our DFT code.", "cubic_cell_side_angstrom": 10.434, "positions_angstrom": {"Al": [[5.59, 8.51, 1.72], [3.81, 8.74, 7.8], [10.1, 2.35, 3.13], [4.01, 2.76, 0.62], [1.76, 10.0, 9.37], [9.08, 3.9, 10.21], [6.13, 4.02, 9.51], [0.03, 7.85, 2.76], [4.39, 1.31, 8.46], [2.39, 3.73, 3.56], [5.95, 7.1, 9.3], [9.15, 0.82, 7.86], [4.32, 9.16, 4.61], [2.62, 7.08, 9.57]], "O": [[2.87, 3.84, 1.6], [3.36, 5.36, 3.46], [9.12, 2.71, 1.39], [4.44, 9.45, 6.38], [6.78, 5.36, 2.61], [8.92, 3.59, 3.93], [6.42, 7.81, 7.73], [8.14, 9.89, 8.61], [9.36, 2.16, 6.68], [5.92, 8.4, 4.85], [9.69, 9.1, 3.78], [6.21, 0.56, 5.01], [5.3, 3.24, 1.91], [7.25, 8.33, 2.41], [3.2, 2.3, 9.51], [8.51, 10.39, 6.27], [8.71, 2.0, 9.27], [0.68, 3.84, 2.68], [9.68, 7.78, 7.72], [7.37, 4.21, 0.33], [1.01, 6.33, 2.68], [0.44, 3.37, 10.03], [1.7, 8.73, 2.61], [8.72, 1.24, 3.71], [9.66, 5.35, 0.76], [5.93, 9.47, 0.27], [3.95, 2.26, 7.0], [1.41, 2.63, 7.26], [1.68, 0.39, 0.44], [0.16, 0.16, 8.8], [1.23, 5.2, 7.4], [3.64, 1.36, 1.78], [2.15, 5.37, 9.58], [9.16, 5.18, 6.04], [6.81, 1.12, 1.96], [1.04, 10.2, 6.1], [0.12, 0.84, 2.18], [5.68, 2.24, 9.68], [2.94, 6.63, 1.01], [7.99, 7.25, 9.67], [1.33, 1.9, 4.04], [3.15, 7.77, 4.69], [8.93, 4.78, 8.62], [0.54, 7.08, 5.17], [6.31, 5.53, 5.53], [8.12, 7.71, 5.75], [4.78, 7.19, 2.71], [4.57, 4.45, 10.22], [3.76, 4.93, 6.8], [9.61, 8.07, 1.2], [3.31, 0.26, 4.35], [4.77, 9.67, 2.84], [1.31, 8.33, 9.73], [8.81, 10.37, 0.49], [5.94, 6.79, 0.63], [4.26, 7.74, 9.23], [5.83, 0.27, 8.13], [6.64, 2.96, 6.78], [3.76, 2.85, 4.4], [1.48, 4.52, 4.98], [8.96, 6.6, 3.24], [2.53, 7.54, 7.55], [6.34, 5.46, 8.53], [6.38, 2.92, 4.15], [3.2, 10.28, 8.48]], "Ti": [[2.87, 7.16, 2.94]], "Zr": [[2.7, 3.86, 8.22], [6.91, 0.51, 9.94], [10.18, 5.22, 4.16], [4.72, 5.32, 1.7], [5.2, 3.8, 5.77], [7.75, 1.91, 5.4], [10.34, 1.44, 0.18], [2.08, 0.29, 2.53], [10.03, 8.77, 5.85], [2.31, 6.27, 6.01], [6.96, 6.87, 4.23], [8.45, 10.11, 2.46], [9.53, 8.62, 9.58], [8.04, 6.53, 1.23], [1.28, 5.02, 0.96], [8.0, 6.36, 7.44], [6.61, 9.44, 6.56], [2.24, 1.35, 5.82], [7.36, 3.25, 2.33], [5.06, 1.35, 3.31], [10.14, 3.95, 7.28]]}}, "density": {"method": "The volume that VASP's r²SCAN+rVV10 gave after the learned potential's quench.", "known_error": "It was 4% from the measured density (root mean square) in 45 oxide glasses and dense films.", "g_per_cm3": 4.94}, "thermal_conductivity": {"method": "Calculated by the harmonic theory of Allen and Feldman, in r²SCAN+rVV10 without spin, by our plane-wave PAW DFT code. That relaxed the cell's atoms again at its volume, to 0.003 eV/Å, and found its force constants by perturbation theory, at 500 eV and Γ. They were interpolated to 4×4×4 wavevectors, with the long-ranged forces of the Born charges. A mode's diffusivity sums its couplings to the others by the heat flux, and we gave that sum's delta function a Gaussian's standard deviation of 1.3 meV, which is four spacings of the lower half of the modes. The modes have Bose–Einstein statistics, and the structure is frozen at every temperature. Anharmonicity, the long free paths of sound waves, any electrons' heat and a film's interfaces are left out.", "known_error": "It usually reads low, and it failed its check on films. For about 55 bulk oxide glasses at room temperature, it gave a median 0.8 of the measured value, and 0.65 to 1.1 for eight in ten. About a quarter of those were measured as diffusivities, which we multiplied by our own heat capacities. For 19 oxide and nitride films the median was 0.8 too, but that range was 0.5 to 1.6, and it predicted the changes between one laboratory's films no better than assuming none. In–Zn and In–Ga–Zn oxides read 0.45 to 0.75, and no oxide of Hf or Zr could be checked. Other temperatures are nearly unchecked, and the cold values can be much lower still, as Si₃N₄'s was at 100 K.", "at_300_k_w_per_m_k": 1.16, "along_x_y_and_z_at_300_k_w_per_m_k": [1.18, 1.22, 1.08], "by_temperature_w_per_m_k": {"100 K": 0.489, "150 K": 0.738, "200 K": 0.925, "250 K": 1.06, "300 K": 1.16, "400 K": 1.28, "500 K": 1.35, "600 K": 1.39}}, "dielectric_response": {"method": "Perturbation theory in r²SCAN+rVV10 by our DFT code, on a shifted 2×2×2 mesh, with the ions' part from the harmonic modes at Γ. One soft mode can dominate that part in a cell.", "known_error": "These weren't themselves checked against measurements. In 356 oxide cells both constants were a median 2% above those of a method in VASP, whose static constant erred by about 25% against measured oxides. That one was 1.6 to 1.8 times too high for five of nine films with much La or Zr, and only 0.4 to 0.6 of the four highest measured constants, those of Nb₂O₅, SrTa₂O₆, LaLuO₃ and a bismuth borate.", "electronic_dielectric_constant": 4.28, "static_dielectric_constant": 22.1, "mean_born_charges_e": {"Al": 3.08, "O": -2.36, "Ti": 4.91, "Zr": 5.01}}, "run_times": ["r²SCAN+rVV10 relaxation, perturbation theory with a field and Allen–Feldman sums in our DFT code (101 atoms): 415 s on 16 vCPUs (AMD EPYC)."]}